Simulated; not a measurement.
{"formula": "PtC10N2H10Cl2", "space_group": "P-1", "property": "relaxed structure and formation energy", "method": {"name": "r²SCAN+rVV10", "program": "dft", "known_error": "On molecular and organic crystals with hydrogen in our tests, none with a Hubbard U, it put 14 formation energies 0.1 eV per atom below their measured enthalpies, and made volumes 5% too small, on average. Its competing phases and elements may have used any of our builds. Put on one zero, their energies agreed within 0.13 meV per atom in nine of ten, but about one magnetic run in fifty ended in another state."}, "notes": ["The values with spin–orbit coupling rest on a further run, with no atom moved. All the others leave it out.", "The hull is built from a list of measured and predicted phases of these elements, in the same method. Most of those were relaxed by a learned potential and then loosely by DFT, which in a few left the potential's cell as it was.", "In our tests the cohesive energies of 22 transition metals missed by 0.4 eV per atom on average, and a compound carries its elements' errors in proportion.", "The formation energy leaves out zero-point energy, which matters with so much hydrogen.", "The cohesive energy is relative to free atoms, and not to free molecules.", "An organic compound can lie far above the hull and still keep, since its bonds change only over high barriers.", "A label such as H1 counts that element's sites, in the structure's order.", "The formation energy is relative to N₂ molecules, H₂ molecules, fcc Pt, graphite and Cl₂ molecules.", "Our list of phases has no other structure of this formula, so none was compared.", "In a crystal of molecules, the gap in r²SCAN+rVV10 was typically 35 to 45% narrower than by G₀W₀ in our tests.", "With spin–orbit coupling a gap in r²SCAN+rVV10 is usually too narrow, so it needn't be nearer the real one than the gap without."], "values": {"formation_energy_eV_per_atom": -0.129, "energy_above_hull_meV_per_atom": 236, "cohesive_energy_eV_per_atom": 4.88, "band_gap_eV": 2.58, "gap_is_direct": true, "least_direct_gap_eV": 2.58, "density_g_per_cm3": 2.57, "volume_Å3_per_atom": 10.96, "magnetic_order": "none", "formation_energy_with_spin_orbit_eV_per_atom": -0.127, "band_gap_with_spin_orbit_eV": 2.36, "least_direct_gap_with_spin_orbit_eV": 2.36, "dimensions_of_bonding": 0, "is_polar": false, "nearest_neighbours_Å": {"H–C": 1.08, "N–C": 1.34, "N–Pt": 2.01, "Pt–Cl": 2.31}, "neighbours": {"N": "2 C at 1.34 and 1.35 Å (119° apart) and 1 Pt at 2.01 Å", "H1, H2, H3, H4 and H5": "1 C at 1.08 Å", "Pt": "2 N at 2.01 Å (180° apart) and 2 Cl at 2.31 Å [PtN₂Cl₂ square]", "C1 and C5": "1 H at 1.08 Å, 1 N at 1.34 to 1.35 Å and 1 C at 1.38 Å (N–C–C 122°)", "C2, C3 and C4": "1 H at 1.08 Å and 2 C at 1.38 to 1.39 Å (C–C–C 119°)", "Cl": "1 Pt at 2.31 Å"}, "lowest_mixture_of_other_formulas": [{"formula": "NH4Cl", "space_group": "P-43m", "share_of_atoms": 0.48, "formation_energy_eV_per_atom": -0.706, "structure_is_from": "the Materials Project"}, {"formula": "C", "share_of_atoms": 0.38}, {"formula": "CH4", "space_group": "I-43m", "share_of_atoms": 0.1, "formation_energy_eV_per_atom": -0.258, "structure_is_from": "the Materials Project"}, {"formula": "Pt", "share_of_atoms": 0.04}], "energy_above_that_mixture_meV_per_atom": 236}, "measured": ["Measured at 100 K: a = 5.465 Å, b = 6.961 Å, c = 7.630 Å, α = 79.84°, β = 84.58° and γ = 89.12° (Johnstone and Lippard, Journal of the American Chemical Society, 2014; COD 4120574). The relaxed volume is 3.7% smaller. In the measured cell, the relaxed fractional coordinates put every atom but H within 0.08 Å of its measured place, and every H within 0.18 Å. A measured place of H is often rough, above all where it was found with X-rays, which hardly see H and put it too near the atom that it is bonded to.", "Measured: volume 11.38 Å³/atom (100 K, diffraction)."], "structure": {"cell": {"a": 5.429, "b": 6.758, "c": 7.6, "alpha": 80.54, "beta": 85.25, "gamma": 90.87}, "sites": [["N", "2i", 0.2397, 0.8594, 0.8495], ["H", "2i", 0.0413, 0.9263, 0.6293], ["H", "2i", 0.2313, 0.3874, 0.1209], ["H", "2i", 0.2882, 0.3914, 0.4444], ["H", "2i", 0.3345, 0.7671, 0.4294], ["H", "2i", 0.458, 0.7778, 0.0586], ["Pt", "1a", 0, 0, 0], ["C", "2i", 0.2056, 0.855, 0.6767], ["C", "2i", 0.3706, 0.766, 0.5677], ["C", "2i", 0.3886, 0.3192, 0.1829], ["C", "2i", 0.422, 0.3226, 0.3613], ["C", "2i", 0.4391, 0.7727, 0.9189], ["Cl", "2i", 0.0564, 0.2887, 0.7894]], "relaxed_in": "r²SCAN+rVV10", "before_relaxation": {"source": "a measured one from the Crystallography Open Database", "space_group": "P-1", "cell": {"a": 5.465, "b": 6.961, "c": 7.63, "alpha": 79.84, "beta": 84.58, "gamma": 89.12}, "sites": [["N", "2i", 0.2441, 0.8602, 0.8509], ["H", "2i", 0.0692, 0.9158, 0.6301], ["H", "2i", 0.2453, 0.3807, 0.1281], ["H", "2i", 0.3013, 0.3879, 0.4294], ["H", "2i", 0.3485, 0.762, 0.4502], ["H", "2i", 0.4673, 0.7763, 0.0413], ["Pt", "1a", 0, 0, 0], ["C", "2i", 0.2105, 0.855, 0.6789], ["C", "2i", 0.3761, 0.7637, 0.571], ["C", "2i", 0.3846, 0.3202, 0.1801], ["C", "2i", 0.4177, 0.3251, 0.3581], ["C", "2i", 0.4437, 0.7733, 0.92], ["Cl", "2i", 0.0512, 0.2799, 0.7879]]}}, "notes_on_the_results": {"notes": ["DFT reaches this structure both by itself and after a learned potential has taken the relaxation's first steps. No distortion of lower symmetry was looked for, except any that an order of spins or orbitals brings, so the crystal may be unstable against one.", "The strongest bonds, judged by their lengths, form separate PtC₁₀N₂H₁₀Cl₂ groups, and the shortest contact between those is H–H at 2.14 Å. Between atoms other than H it is C–C at 3.37 Å.", "No moments survive from a start with parallel spins.", "The band gap is direct, at the zone-boundary point k = (0, 0.5, 0). The valence bands are as high at a point near k = (−0.4, 0.53, 0.2), to within 0.01 eV. Here k is in the reciprocal axes of the conventional cell."]}, "run_times": {"relaxation_and_ground_state": ["The learned potential PET-MAD, first guess at the structure, which DFT may not use (25 atoms): 18 s on 4 vCPUs (Intel Xeon).", "r²SCAN+rVV10 single point, 2 runs (25 atoms, 36 k-points, spin-polarised): 7 to 9 s each on 16 vCPUs (AMD EPYC).", "r²SCAN+rVV10 single point (25 atoms, 24 k-points): 8 s on 4 vCPUs (AMD EPYC).", "r²SCAN+rVV10 relaxation, 5 runs (25 atoms): from 5 s (36 k-points, 2 steps) to 17 s (36 k-points, 12 steps) on 16 vCPUs, summing to 49 s.", "r²SCAN+rVV10 single point with band energies, 2 runs (25 atoms, 36 k-points): 7 s (bands at 22 k-points) and 9 s (bands at 102 k-points) on 16 vCPUs (AMD EPYC).", "r²SCAN+rVV10+SOC single point with band energies, 2 runs (25 atoms, 24 k-points): 11 s (bands at 15 k-points) and 12 s (with a search for the band edges over many further k-points) on 16 vCPUs.", "Together these used 29 vCPU-minutes."]}}